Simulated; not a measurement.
{"subject": "A step of wet etching: the Ge–Si bond of Ge(OH)F₂–SiH₃, attacked in water by OH⁻, with 3 further water molecules", "context": "The cluster is a free molecule that stands for one site of SiGe, with no lattice to hold it. The etchant is met in TMAH, KOH and ammonia baths. Clusters and etchants are crossed systematically, so this needn't be a workable etch, and one step's rate isn't a film's etch rate.", "cluster_smiles": "[OH][Ge:1]([F])([F])[SiH3:2]", "etchant_smiles": "[OH-:3]", "numbered_atoms": "1 is the centre, 2 leaves it, and 3 or an atom like it attacks. Protons on N, O, S and halogens are free to move, so the names are of the starting forms.", "total_charge": -1, "method": {"search": "A learned potential (OrbMol-v2), with a correction for the solvent that we fitted to DFT, searched at random for the complexes, intermediates and saddles, with protons passing directly or by way of the other molecules. It kept only paths on which the named etchant breaks the named bond, though a water may bind the centre too, and which leave the cluster's other bonds whole. So an attack by another of the molecules, on another bond or on a capping group may be faster. Most of that search ran on a quicker network that we taught to copy the potential, which then refined the lowest. All structures are closed shells, so no path by way of radicals, or of the solid's own electrons and holes, was searched.", "structures_and_vibrations": "B3LYP-D4 in PySCF, in a C-PCM continuum of water with SMD's radii (but at least 2 Å for metals), then converged the lowest candidates, followed each saddle downhill to both its ends by relaxations in short steps, and gave the vibrations, by differences of its forces. Its basis is def2-SVP on H to F, and def2-TZVP on heavier atoms without the main groups' f functions, with diffuse functions on N, chalcogens and halogens. Every structure, vibration and energy here is from DFT or beyond. ", "energies": "Final energies are single points by PySCF, in the def2-TZVPD basis with density fitting, in SMD's continuum of water at 25 °C, with SMD18's radii for Br and I and at least 2 Å for each metal. Elements past Kr have def2's scalar-relativistic core potentials, and there is no other relativity, no spin–orbit coupling and no counterpoise correction. The second continuum is C-PCM, with 1.2 times the van der Waals radii (1.32 Å for H, and at least 2.4 Å for metals) and no surface tensions. The values in a vacuum are on the same structures. There most ions with two or more negative charges don't bind their last electrons, which only the basis holds in. CCSD(T) is a composite estimate of its basis limit in a vacuum, with ωB97M-V's solvation energy added: Hartree–Fock in quadruple zeta, MP2's correlation extrapolated from triple and quadruple zeta (both by PySCF), and Psi4's DLPNO-CCSD(T) less its local MP2 in triple zeta, with its normal cut-offs, but for a tight one on pairs and looser ones on triples. The bases are jun-cc-pV(n+d)Z for H, B to F and Al to Cl, cc-pwCVnZ for the d block, and aug-cc-pwCVnZ less its highest diffuse shell for the heavier p block, with core potentials from Cu on. The d block's outer cores and the heavier p block's d shells are correlated, and other cores are frozen. On 14 small reactions of ours, the local approximation was 0.014 eV (0.6% of their mean size) from canonical CCSD(T) on average, and at most 0.04 eV (3%), and bound every complex a little too weakly.", "charges_and_bond_orders": "Charges, Wiberg's bond orders (both in intrinsic atomic orbitals) and frontier levels are ωB97M-V's in SMD. Atoms are numbered by their lines in that point's own structure, and angles are in degrees.", "free_energies": "A free energy adds to each method's energy the zero-point and thermal terms of a rigid rotor and harmonic oscillator, with Grimme's free-rotor entropy for soft modes, at 1 mol/L. Each state is the lowest arrangement that was found for it, with no symmetry number or entropy of conformers, so values are for one bond. Changes of conformer and of hydrogen bonds, the moves of protons away from an intermediate's centre or within the reactants' and products' complexes, and a metal's uptake of water are all taken to be fast.", "barriers_and_rates": "The barrier is the largest rise in free energy along the path, from the separate reactants, their complex, or any intermediate that is reached before that rise's top. B3LYP-D4, with estimated thermal terms, judges which minima off the path are so reached. But where such a minimum seemed deep enough to raise the barrier, and its way in lay within about 30 kJ/mol of that top, ωB97M-V at 25 °C settles it for all methods. Every method's barrier is along the path that is lowest by ωB97M-V, which needn't be its own lowest. Rates are Eyring's, with no tunnelling or recrossing. The continuum is that of pure water at 25 °C at every temperature, which is a rough stand-in for a hot or concentrated bath, and its own entropy is counted in the energy. Bringing molecules together costs a gas's entropy here, so a barrier from the separate reactants probably grows too fast with temperature, by roughly 15 kJ/mol in 100 K, and these rates give no reliable activation energy."}, "known_errors": "These calculations missed their check against measurements, in every method. On 31 measured rates of molecules in water, ωB97M-V's barriers are 13 kJ/mol (17%) off on average, which is over a hundredfold in rate. It orders 49 of 53 clearly different pairs of molecules' rates rightly, but its differences are about as far off as the measured ones are large. Against 19 etch rates of Si, Ge and their compounds, each taken as one site's barrier, it's 27 kJ/mol (30%) off, and orders only 16 of 21 clear pairs rightly, so it doesn't predict selectivities. Its 22 activation energies are 30 kJ/mol (51%) too low on average. No molecule tested an oxidation, fluoride's attack on Si, or any bond of Si or Ge but Si–O, and nothing tested HfO₂, ZrO₂, a low-k film or any III–V compound but AlN. For bonds of Ge, ωB97M-V rightly makes SiGe slower than Si in TMAH, but with a barrier 40 kJ/mol (46%) too high. That of Ge in H₂O₂ is 57 (83%) too high, which wrongly makes it slower than Si there, though it really etches far faster. Water's own path also runs in such a bath, so a barrier above water's doesn't mean that this etchant slows the step. In our own tests, three new searches in place of the one, with an earlier and less thorough way of following them up, moved 102 barriers by 4 kJ/mol (6%) on average, 13 of them by over 10, and by at most 26. Converging and vibrating the structures again in a triple-zeta basis on every atom moved 21 smaller cases' barriers by 1.2 kJ/mol (1.4%) on average, and by at most 4. The forces leave out the grid's response. Adding it, on a finer grid, moved 34 structures' free energies by 0.3 kJ/mol on average (0.4% of a typical barrier), and by at most 3.", "separate_reactants": {"about": "The zero of every level is the cluster alone at 1 mol/L, and the etchant together with its waters at 1 mol/L, each in the continuum.", "cluster": {"centre": "Ge2", "centre's_charge": 1.45, "centre's_neighbours": [{"atoms": "Ge2–Si5", "group": "SiH₃, which leaves", "length_ang": 2.403, "bond_order": 0.9, "charge": 0.47}, {"atoms": "Ge2–O1", "group": "OH", "length_ang": 1.777, "bond_order": 0.81, "charge": -0.86, "hydrogen_bonds_accepted": 0, "angle_from_the_leaving_atom": 124}, {"atoms": "Ge2–F3", "group": "F", "length_ang": 1.781, "bond_order": 0.61, "charge": -0.59, "hydrogen_bonds_accepted": 0, "angle_from_the_leaving_atom": 113}, {"atoms": "Ge2–F4", "group": "F", "length_ang": 1.774, "bond_order": 0.63, "charge": -0.58, "hydrogen_bonds_accepted": 0, "angle_from_the_leaving_atom": 114}], "highest_filled_eV": -11.091, "lowest_empty_eV": 0.636, "imaginary_modes_counted_as_real_per_cm": ["46i"]}, "etchant_with_its_waters": {"molecules": "OH⁻ + 3 H₂O", "highest_filled_eV": -9.85}}, "mechanism": "associative: the centre takes a new group, and the bond breaks afterwards", "lowest_path_found": [{"point": "the reactants' complex", "molecules": "GeSiH₃OF₂⁻ + 4 H₂O", "free_energy_at_25_C_kJ_per_mol": {"ωB97M-V": -8.4, "PBE0-D3(BJ)": -9.5, "r²SCAN-D4": -13.9, "LC-ωPBE-D3(BJ)": -3.7, "ωB97M-V in C-PCM": -13.9}, "energy_without_thermal_terms_by_ωB97M-V_kJ_per_mol": -81.2, "centre": "Ge2", "centre's_charge": 1.37, "centre's_neighbours": [{"atoms": "Ge2–Si5", "group": "SiH₃, which leaves", "length_ang": 2.396, "bond_order": 0.9, "charge": 0.41}, {"atoms": "Ge2–O1", "group": "O", "length_ang": 1.71, "bond_order": 1.08, "charge": -1.01, "hydrogen_bonds_accepted": 2, "angle_from_the_leaving_atom": 125}, {"atoms": "Ge2–F3", "group": "F", "length_ang": 1.82, "bond_order": 0.54, "charge": -0.59, "hydrogen_bonds_accepted": 1, "angle_from_the_leaving_atom": 107}, {"atoms": "Ge2–F4", "group": "F", "length_ang": 1.805, "bond_order": 0.57, "charge": -0.61, "hydrogen_bonds_accepted": 0, "angle_from_the_leaving_atom": 108}]}, {"point": "saddle 1", "what": "Between the two ends of its descents, Ge2–O8 forms and H17 moves from O8 to O7.", "unstable_mode_per_cm": "79i", "that_mode_mostly_changes": ["Ge2–O8"], "free_energy_at_25_C_kJ_per_mol": {"ωB97M-V": 11.8, "PBE0-D3(BJ)": 12.7, "r²SCAN-D4": 3.7, "LC-ωPBE-D3(BJ)": 16.7, "ωB97M-V in C-PCM": -1.2}, "energy_without_thermal_terms_by_ωB97M-V_kJ_per_mol": -61.1, "centre": "Ge2", "centre's_charge": 1.39, "centre's_neighbours": [{"atoms": "Ge2–Si5", "group": "SiH₃, which leaves", "length_ang": 2.384, "bond_order": 0.91, "charge": 0.44}, {"atoms": "Ge2–O1", "group": "OH", "length_ang": 1.774, "bond_order": 0.81, "charge": -0.89, "hydrogen_bonds_accepted": 1, "angle_from_the_leaving_atom": 125}, {"atoms": "Ge2–F3", "group": "F", "length_ang": 1.825, "bond_order": 0.54, "charge": -0.63, "hydrogen_bonds_accepted": 0, "angle_from_the_leaving_atom": 104}, {"atoms": "Ge2–F4", "group": "F", "length_ang": 1.792, "bond_order": 0.59, "charge": -0.59, "hydrogen_bonds_accepted": 0, "angle_from_the_leaving_atom": 119}, {"atoms": "Ge2–O8", "group": "OH₂", "length_ang": 2.402, "bond_order": 0.21, "charge": -0.79, "hydrogen_bonds_accepted": 0, "angle_from_the_leaving_atom": 79}], "other_changing_bonds": [{"atoms": "O7–H17", "length_ang": 1.506, "bond_order": 0.22}, {"atoms": "O8–H17", "length_ang": 1.038, "bond_order": 0.64}]}, {"point": "intermediate 1", "what": "an adduct", "molecules": "GeSiH₅O₂F₂⁻ + 3 H₂O", "free_energy_at_25_C_kJ_per_mol": {"ωB97M-V": -55.2, "PBE0-D3(BJ)": -47.7, "r²SCAN-D4": -56.0, "LC-ωPBE-D3(BJ)": -48.6, "ωB97M-V in C-PCM": -65.0}, "energy_without_thermal_terms_by_ωB97M-V_kJ_per_mol": -134.5, "centre": "Ge2", "centre's_charge": 1.38, "centre's_neighbours": [{"atoms": "Ge2–Si5", "group": "SiH₃, which leaves", "length_ang": 2.389, "bond_order": 0.91, "charge": 0.41}, {"atoms": "Ge2–O1", "group": "OH", "length_ang": 1.826, "bond_order": 0.69, "charge": -0.84, "hydrogen_bonds_accepted": 1, "angle_from_the_leaving_atom": 123}, {"atoms": "Ge2–F3", "group": "F", "length_ang": 1.92, "bond_order": 0.42, "charge": -0.64, "hydrogen_bonds_accepted": 1, "angle_from_the_leaving_atom": 90}, {"atoms": "Ge2–F4", "group": "F", "length_ang": 1.912, "bond_order": 0.44, "charge": -0.68, "hydrogen_bonds_accepted": 0, "angle_from_the_leaving_atom": 96}, {"atoms": "Ge2–O6", "group": "OH", "length_ang": 1.824, "bond_order": 0.7, "charge": -0.85, "hydrogen_bonds_accepted": 1, "angle_from_the_leaving_atom": 123}]}, {"point": "saddle 2", "what": "Between the two ends of its descents, Ge2–Si5 breaks and H14 moves from O6 to Si5.", "unstable_mode_per_cm": "112i", "that_mode_mostly_changes": ["Ge2–Si5", "Si5–H14"], "free_energy_at_25_C_kJ_per_mol": {"ωB97M-V": 96.2, "PBE0-D3(BJ)": 92.6, "r²SCAN-D4": 89.9, "LC-ωPBE-D3(BJ)": 110.4, "ωB97M-V in C-PCM": 80.6}, "energy_without_thermal_terms_by_ωB97M-V_kJ_per_mol": 28.7, "centre": "Ge2", "centre's_charge": 1.85, "centre's_neighbours": [{"atoms": "Ge2–Si5", "group": "SiH₃, which leaves", "length_ang": 3.533, "bond_order": 0.1, "charge": -0.24}, {"atoms": "Ge2–O1", "group": "OH", "length_ang": 1.742, "bond_order": 0.86, "charge": -0.88, "hydrogen_bonds_accepted": 0, "angle_from_the_leaving_atom": 85}, {"atoms": "Ge2–F3", "group": "F", "length_ang": 1.763, "bond_order": 0.62, "charge": -0.58, "hydrogen_bonds_accepted": 0, "angle_from_the_leaving_atom": 168}, {"atoms": "Ge2–F4", "group": "F", "length_ang": 1.76, "bond_order": 0.63, "charge": -0.57, "hydrogen_bonds_accepted": 0, "angle_from_the_leaving_atom": 83}, {"atoms": "Ge2–O6", "group": "OH", "length_ang": 1.764, "bond_order": 0.8, "charge": -0.84, "hydrogen_bonds_accepted": 1, "angle_from_the_leaving_atom": 66}], "other_changing_bonds": [{"atoms": "Si5–H14", "length_ang": 2.295, "bond_order": 0.18}]}, {"point": "the products' complex", "molecules": "GeH₃O₃F₂⁻ + SiH₄ + 2 H₂O", "free_energy_at_25_C_kJ_per_mol": {"ωB97M-V": -87.0, "PBE0-D3(BJ)": -63.4, "r²SCAN-D4": -82.9, "LC-ωPBE-D3(BJ)": -77.1, "ωB97M-V in C-PCM": -91.2}, "energy_without_thermal_terms_by_ωB97M-V_kJ_per_mol": -156.3, "centre": "Ge2", "centre's_charge": 1.8, "centre's_neighbours": [{"atoms": "Ge2–Si5", "group": "SiH₄, which leaves", "length_ang": 4.395, "bond_order": 0, "charge": 0.58}, {"atoms": "Ge2–O1", "group": "OH", "length_ang": 1.796, "bond_order": 0.73, "charge": -0.88, "hydrogen_bonds_accepted": 0}, {"atoms": "Ge2–F3", "group": "F", "length_ang": 1.89, "bond_order": 0.44, "charge": -0.61, "hydrogen_bonds_accepted": 1}, {"atoms": "Ge2–F4", "group": "F", "length_ang": 1.842, "bond_order": 0.5, "charge": -0.65, "hydrogen_bonds_accepted": 0}, {"atoms": "Ge2–O7", "group": "OH", "length_ang": 1.796, "bond_order": 0.73, "charge": -0.88, "hydrogen_bonds_accepted": 0}, {"atoms": "Ge2–O8", "group": "OH", "length_ang": 1.806, "bond_order": 0.7, "charge": -0.86, "hydrogen_bonds_accepted": 1}]}], "barrier": {"at_25_C_kJ_per_mol": {"ωB97M-V": 151.4, "PBE0-D3(BJ)": 140.3, "r²SCAN-D4": 145.9, "LC-ωPBE-D3(BJ)": 159.0, "ωB97M-V in C-PCM": 145.5}, "range_over_the_methods_kJ_per_mol": 18.7, "that_range_as_percent_of_ωB97M-V's_barrier": 12, "by_ωB97M-V_it_runs": "from intermediate 1 to saddle 2", "its_parts_by_ωB97M-V_kJ_per_mol": {"energy_in_a_vacuum": 142.4, "the_continuum": 20.9, "zero_point_energy": -10.8, "thermal_enthalpy": -0.7, "minus_T_times_entropy": -0.3}, "the_same_rise_by_the_structures'_B3LYP-D4_kJ_per_mol": 168.6}, "rates": [{"celsius": 25, "barrier_by_ωB97M-V_kJ_per_mol": 151.4, "log10_of_the_rate_per_second_with_1_mol_per_L_of_etchant": {"ωB97M-V": -13.7, "PBE0-D3(BJ)": -11.8, "r²SCAN-D4": -12.8, "LC-ωPBE-D3(BJ)": -15.1, "ωB97M-V in C-PCM": -12.7}, "log10_of_the_dilute_rate_constant_from_the_separate_reactants_by_ωB97M-V_L_per_mol_s": -4.1}, {"celsius": 80, "barrier_by_ωB97M-V_kJ_per_mol": 151.4, "log10_of_the_rate_per_second_with_1_mol_per_L_of_etchant": {"ωB97M-V": -9.5, "PBE0-D3(BJ)": -7.9, "r²SCAN-D4": -8.7, "LC-ωPBE-D3(BJ)": -10.6, "ωB97M-V in C-PCM": -8.7}}], "net_reaction": {"about": "That bond's reaction with the neutral reagent, between separate molecules in the continuum with no explicit water, each at 1 mol/L but for water, which is pure. Against eight measured equilibria, ωB97M-V's net reactions are 28 kJ/mol (109%) too favourable for the four in which HF replaces a borate's OH, and 6 (47%) off on average for the rest.", "smiles": "O + [OH][Ge]([F])([F])[SiH3] >> [OH][Ge]([OH])([F])[F] + [SiH4]", "free_energy_at_25_C_kJ_per_mol": {"ωB97M-V": -9.3, "PBE0-D3(BJ)": 1.4, "r²SCAN-D4": -9.9, "LC-ωPBE-D3(BJ)": -5.5, "CCSD(T)": -7.0, "ωB97M-V in C-PCM": -11.2}, "energy_without_thermal_terms_by_ωB97M-V_kJ_per_mol": 5.8}, "other_saddles_or_held_points": {"about": "These are the structures' own B3LYP-D4 energies, with no thermal terms, above the reactants' complex. None is on the paths above.", "list": [{"between": ["intermediate 1", "an adduct"], "is_a_saddle": true, "energy_kJ_per_mol": 19.2, "changing_bonds_ang": ["Ge–O 2.99"]}, {"between": ["the products' complex", "an intermediate with the bond broken and a new group on the centre"], "is_a_saddle": true, "energy_kJ_per_mol": 136.2, "changing_bonds_ang": ["O–H 1.21", "O–H 1.03", "O–H 1.21"]}, {"between": ["an intermediate with the bond broken and a new group on the centre", "an adduct"], "is_a_saddle": true, "energy_kJ_per_mol": 144.7, "changing_bonds_ang": ["Ge–Si 3.46"]}, {"between": ["intermediate 1", "an intermediate with the bond broken and a new group on the centre"], "is_a_saddle": true, "energy_kJ_per_mol": 149.4, "changing_bonds_ang": ["Ge–Si 3.47", "Ge–O 2.04"]}, {"between": ["the products' complex", "an intermediate with the bond broken and a new group on the centre"], "is_a_saddle": true, "energy_kJ_per_mol": 157.7, "changing_bonds_ang": ["Si–H 1.85", "O–H 1.23", "O–H 1.47", "O–H 1.05"]}]}, "starts_in_the_search": 7516, "series": ["Ge–SiH₃, with OH or F on the centre, in which what changes is the number of F groups on the centre", "Ge(OH)F₂–SiH₃ with each etchant"], "structures_ang": {"the separate cluster": ["O -1.035 1.188 -1.608", "Ge 0.016 -0.058 -0.899", "F -0.536 -1.577 -1.648", "F 1.486 0.200 -1.857", "Si 0.407 -0.277 1.462", "H -1.753 1.467 -1.014", "H 0.933 1.030 1.906", "H -0.906 -0.601 2.056", "H 1.389 -1.372 1.602"], "the reactants' complex": ["O -0.876 -0.032 -1.392", "Ge 0.228 -1.313 -1.139", "F -0.310 -2.266 0.316", "F -0.110 -2.598 -2.361", "Si 2.602 -1.051 -0.955", "O 0.819 1.644 1.863", "O -1.068 -0.405 2.343", "O 0.254 2.305 -0.807", "O -2.765 0.506 0.375", "H -0.434 2.983 -0.870", "H 3.073 -0.370 -2.183", "H 2.866 -0.233 0.248", "H 3.196 -2.402 -0.830", "H 0.181 0.921 2.053", "H -0.711 -1.166 1.850", "H -2.086 0.262 -0.326", "H 0.622 1.907 0.935", "H -0.197 1.446 -1.065", "H -3.519 -0.080 0.213", "H -1.765 -0.059 1.733"], "saddle 1": ["O -0.534 -1.101 -1.263", "Ge -0.477 0.636 -1.623", "F 0.230 0.446 -3.295", "F -2.063 1.171 -2.263", "Si 0.954 2.220 -0.560", "O 1.167 -1.487 2.244", "O -1.211 -1.386 1.195", "O -1.648 0.980 0.446", "O 2.147 -1.681 -0.370", "H -0.846 -1.301 -0.301", "H 0.192 3.479 -0.408", "H 2.153 2.428 -1.406", "H 1.325 1.647 0.752", "H 1.315 -0.616 2.640", "H -1.936 -1.978 1.439", "H 0.210 -1.466 1.905", "H -1.590 0.033 0.866", "H -2.584 1.128 0.239", "H 1.909 -1.601 0.582", "H 1.287 -1.552 -0.819"], "intermediate 1": ["O 0.986 -1.054 1.031", "Ge -0.386 -1.141 -0.170", "F 0.602 0.107 -1.244", "F -1.345 -2.269 1.040", "Si -0.422 -2.666 -2.008", "O -1.636 0.164 0.077", "O 0.507 2.824 -1.302", "O -0.715 2.522 1.245", "O 1.675 1.360 2.118", "H 0.784 -1.640 1.778", "H 0.981 -2.998 -2.361", "H -1.074 -1.992 -3.158", "H -1.161 -3.906 -1.669", "H -2.351 -0.195 0.627", "H 0.581 1.848 -1.370", "H 0.071 2.933 -0.429", "H -1.106 1.704 0.861", "H 0.131 2.202 1.634", "H 2.411 1.713 1.596", "H 1.468 0.485 1.704"], "saddle 2": ["O -0.009 0.909 -1.992", "Ge -0.086 -0.830 -1.923", "F 1.298 -1.384 -2.864", "F -1.381 -1.379 -2.980", "Si -2.736 -0.306 0.353", "O 0.043 -1.786 -0.446", "O 2.273 -1.356 1.170", "O -0.075 2.149 0.320", "O 2.057 1.299 1.778", "H -0.026 1.365 -1.088", "H -3.713 -0.979 1.301", "H -2.568 1.006 1.117", "H -3.728 0.184 -0.687", "H -0.800 -1.499 0.047", "H 3.058 -1.590 0.651", "H 1.511 -1.540 0.574", "H -0.868 1.797 0.763", "H 0.692 1.845 0.873", "H 2.863 1.751 1.485", "H 2.196 0.346 1.547"], "the products' complex": ["O 0.244 1.296 -2.467", "Ge 1.146 0.871 -0.973", "F -0.485 0.585 -0.061", "F 2.736 1.178 -1.853", "Si -2.437 -1.671 -1.093", "O -0.554 -0.599 2.369", "O 1.649 -0.825 -0.660", "O 1.525 2.146 0.248", "O 1.664 1.097 2.870", "H -0.708 1.187 -2.316", "H -3.345 -2.740 -1.585", "H -3.089 -0.983 0.046", "H -1.164 -2.292 -0.656", "H -0.315 -1.528 2.236", "H 0.943 -1.304 -0.197", "H -2.189 -0.713 -2.196", "H -0.585 -0.217 1.464", "H 2.374 2.562 0.026", "H 1.661 1.502 1.976", "H 0.930 0.448 2.822"]}, "run_times": ["search by a learned potential (OrbMol-v2) plus a model of solvation, 2 runs (11 to 20 atoms): 298 to 1,152 s each on 16 vCPUs (AMD EPYC).", "convergence of saddles, with the descents to their ends, by B3LYP-D4 in C-PCM water, in PySCF, 9 runs (20 atoms): 300 to 959 s each on 8 vCPUs (AMD EPYC).", "relaxation of the lowest candidates by B3LYP-D4 in C-PCM water, in PySCF, 3 runs (20 atoms): 239 to 280 s each on 8 vCPUs (AMD EPYC).", "vibrations by B3LYP-D4 in C-PCM water, in PySCF, 5 runs (20 atoms): 344 to 466 s each on 16 vCPUs (AMD EPYC, Intel Xeon).", "def2-TZVPD single points in PySCF, in four functionals in SMD water, and in ωB97M-V also in C-PCM and a vacuum, 14 runs (3 to 20 atoms): 18 to 666 s each on 4 vCPUs (AMD EPYC, Intel Xeon).", "search by a learned potential (OrbMol-v2) plus a model of solvation, 4 runs (3 to 9 atoms): 10 to 177 s each on 4 vCPUs (AMD EPYC).", "relaxation of the lowest candidates by B3LYP-D4 in C-PCM water, in PySCF, 5 runs (3 to 11 atoms): 15 to 108 s each on 4 vCPUs (AMD EPYC).", "vibrations by B3LYP-D4 in C-PCM water, in PySCF, 5 runs (3 to 11 atoms): 7 to 134 s each on 4 vCPUs (AMD EPYC, Intel Xeon)."]}